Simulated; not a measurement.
{"formula": "Mn3Fe2Sb(PO4)6", "space_group": "P1", "property": "refractive index and optical absorption", "method": {"name": "r²SCAN+U by independent particles, moved to HSE06's gap, without excitons, local fields, phonons or spin–orbit coupling", "program": "dft", "known_error": "We have no test on magnets, and in our tests on 54 other crystals with direct gaps over 1.2 eV, it missed the refractive index measured below the gap by 3% on average."}, "notes": ["The onsets share the error of HSE06's gap. In our tests on 44 magnetic insulators of 3d metals, HSE06 missed the measured gap, mostly an edge of absorption, by 0.7 eV on average, and was usually too wide.", "The remaining notes are on the crystal's structure and ground state.", "In our tests on oxides, the gap in r²SCAN with a U missed measured ones by 0.5 eV on average, and was about as often too wide as too narrow.", "r²SCAN+U can choose the wrong magnetic order, or give one to a crystal that really has none.", "With a U, an order of the d orbitals can distort a crystal far more than it really does."], "caution": "Some of these results are doubtful; see the notes after them.", "structure": {"cell": {"a": 8.243, "b": 8.51, "c": 8.594, "alpha": 60.61, "beta": 62.02, "gamma": 89.56}, "sites": [["Mn", "1a", 0, 0, 0], ["Mn", "1a", 0.1379, 0.7037, 0.5827], ["Mn", "1a", 0.5041, 0.5031, 0.9949], ["Fe", "1a", 0.0869, 0.3666, 0.266], ["Fe", "1a", 0.5713, 0.8548, 0.288], ["Sb", "1a", 0.6416, 0.2135, 0.5718], ["P", "1a", 0.3037, 0.3996, 0.5004], ["P", "1a", 0.3205, 0.8136, 0.7828], ["P", "1a", 0.3272, 0.1088, 0.0728], ["P", "1a", 0.8146, 0.6055, 0.4992], ["P", "1a", 0.821, 0.31, 0.0821], ["P", "1a", 0.8207, 0.8901, 0.794], ["O", "1a", 0.0003, 0.8546, 0.6672], ["O", "1a", 0.0065, 0.6667, 0.4668], ["O", "1a", 0.1385, 0.0341, 0.1085], ["O", "1a", 0.1438, 0.2482, 0.7143], ["O", "1a", 0.1468, 0.8605, 0.898], ["O", "1a", 0.2801, 0.413, 0.3283], ["O", "1a", 0.3104, 0.2804, 0.0921], ["O", "1a", 0.3161, 0.6247, 0.9545], ["O", "1a", 0.3319, 0.5959, 0.4674], ["O", "1a", 0.3337, 0.794, 0.6091], ["O", "1a", 0.3716, 0.9624, 0.2292], ["O", "1a", 0.4976, 0.1712, 0.8487], ["O", "1a", 0.5048, 0.367, 0.4572], ["O", "1a", 0.509, 0.9723, 0.6554], ["O", "1a", 0.6326, 0.3508, 0.1122], ["O", "1a", 0.6368, 0.7404, 0.9117], ["O", "1a", 0.644, 0.5353, 0.7128], ["O", "1a", 0.7851, 0.755, 0.3279], ["O", "1a", 0.8043, 0.1151, 0.1132], ["O", "1a", 0.8134, 0.9185, 0.9609], ["O", "1a", 0.8312, 0.0884, 0.6186], ["O", "1a", 0.8346, 0.2824, 0.2751], ["O", "1a", 0.8378, 0.4351, 0.4643], ["O", "1a", 0.9993, 0.4626, 0.8892]], "relaxed_in": "r²SCAN+U (U = 1.7 eV on Mn and 2.5 eV on Fe)", "starting_structure": "a calculated one from the Materials Project"}, "values": {"refractive_index_at_long_wavelengths": 1.79, "electronic_permittivity": 3.2, "refractive_index_at_589_nm": 1.88, "refractive_index_at_589_nm_by_polarisation": {"nearly perpendicular to the ab plane": 1.75, "at 7° from b": 1.91, "at 7° from a": 1.98}, "birefringence_at_long_wavelengths": 0.131, "birefringence_at_589_nm": 0.226, "abbe_number": null, "onset_of_direct_absorption_at_1_per_μm_eV": 2.3, "onset_above_band_gap_eV": 0.63, "onset_of_direct_absorption_at_10_per_μm_eV": 4.5, "direct_absorption_at_589_nm_per_μm": 0.21, "efficiency_of_an_ideal_solar_cell_0.5_μm_thick_by_direct_absorption_percent": 12.0}, "ground_state": {"method": "r²SCAN+U", "program": "dft", "energy_above_hull_meV_per_atom": 67, "magnetic_order": "antiferromagnetic"}, "notes_on_the_results": {"notes": ["Every transition is moved up by 0.89 eV, which makes the least direct gap 1.67 eV, as in HSE06. That is also its band gap.", "The transition across r²SCAN+U's least direct gap is forbidden or nearly so: its Kane energy 2|p|²/m is under 0.01 eV. No transition at that point up to 3.0 eV higher has a mean Kane energy of 1 eV.", "Direct absorption that is under 1 per μm, but can still matter in a thick piece, begins at the least direct gap of 1.67 eV.", "Some polarisation reaches 1 per μm at 2.25 eV, and at 3.59 eV all of them do, a spread of 1.34 eV. The first polarisation lies at 30° from b and the last perpendicular to the ab plane, 87° apart. In between, the strongest absorption falls back to 1.5 per μm, at 2.98 eV.", "Up to 9 eV, the mean ε₂, smoothed by 0.1 eV, has peaks of 0.43 at 2.5 eV, 0.79 at 3.6 eV and 1.8 at 6.5 eV.", "Light of 589 nm lies above the direct gap, so the index there is the real part of a complex one, which we haven't tested and which can change fast with the wavelength. The mean index doesn't rise from 656 nm to 486, where it is 1.85 and 1.82, so it has no Abbe number.", "Sunlight (AM1.5G) offers 23.4 mA/cm² above the band gap of 1.67 eV, of which a film 500 nm thick on a mirror, with no reflection at its front, absorbs 9.7. With only the radiative loss of a perfect absorber with that gap, a film's efficiency would be 12.0%. That is as uncertain as the absorption near the edge.", "The shift exceeds the gap that it corrects, so the strength of the absorption near the edge is uncertain. Where that absorption is strong, the index is uncertain too, even at long wavelengths. In a magnet one shift for all transitions is crude, and those within an ion's own shell, which colour many such crystals, are missing. If p, d or f levels of Sb form a band edge, spin–orbit coupling mixes them, which can brighten a weak or forbidden transition, though not one that parity forbids, and can shrink the spread between polarisations.", "The remaining notes are on the crystal's structure and ground state.", "The crystal's relaxation began in space group R3 with 36 atoms in the primitive cell, and didn't keep that symmetry."]}, "run_times": {"this_property": ["HSE06 single point with band energies (72 atoms, 6 k-points, bands at 6 k-points, spin-polarised): 2.7 min on 32 vCPUs (AMD EPYC).", "r²SCAN+U single point with independent-particle optics (72 atoms, 72 k-points, 36-point k-mesh for the optics, 514 bands, k·p interpolation between the k-points, spin-polarised): 6.2 min on 32 vCPUs (AMD EPYC).", "r²SCAN+U single point with independent-particle optics (72 atoms, 72 k-points, 1 k-point for the optics, 139 empty bands, spin-polarised): 36 min on 16 vCPUs (AMD EPYC).", "Together these used 14 vCPU-hours."]}}